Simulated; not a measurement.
{"formula": "Sr2SmCu2TaO8", "space_group": "P4/mmm", "property": "dielectric response", "method": {"name": "r²SCAN finite displacements for the vibrations and the Born charges, by forces and Berry phases, and HSE06 perturbation theory for the electronic permittivity, at 0 K, in its magnetic order", "program": "our DFT code", "known_error": "In our tests of this method on magnetic insulators in which HSE06 gave a value, most of them with a U, the electronic permittivity was typically 5% from the measured one (12 crystals, whose mean errors reached 10%), and the static one typically 7% (15, many measured at room temperature, whose mean errors reached 21%), but no tested crystal had 4f in the core."}, "notes": ["Perturbation theory here doesn't take r²SCAN with spin, so the electronic permittivity is HSE06's, on the same structure.", "The indices and the reflectance, at normal incidence, hold well below the gap and above the vibrations, and the polarisability is by Clausius and Mossotti's relation. A single permittivity is a mean over directions, and the single index and the reflectance follow from the mean electronic permittivity. The principal indices are listed lowest first, and the birefringence is their spread.", "Tensors have x along a and y in the plane of a and b, and a Born tensor is that of the atom at its site's listed position, with a row for each direction of the field. An element's sites are numbered in the structure's order.", "The listed frequencies are harmonic, at Γ and transverse, with each degenerate set given once. Stability away from Γ wasn't calculated.", "The values leave out spin–orbit coupling.", "The remaining notes are on the crystal's structure and ground state.", "A real form can lie above another if it is made at high pressure or temperature. DFT can also misrank two forms, as r²SCAN puts rutile above anatase, and hcp Co above bcc.", "Sm is calculated as trivalent, with its 4f electrons held in the core, so their moment and levels are left out. Its PAW file is pslibrary's, regenerated with an added f projector that was set by agreement with VASP.", "Sm's empty 4f level may really lie below the conduction band, and narrow the gap.", "The ground state's values with spin–orbit coupling are our DFT code's without it, plus the changes that VASP finds in r²SCAN, since our DFT code can't add it with our PAW files that hold 4f electrons in the core.", "r²SCAN can choose the wrong magnetic order, or give one to a crystal that really has none."], "caution": "Some of these results are doubtful; see the notes after them.", "structure": {"cell": {"a": 3.905, "c": 11.61}, "sites": [["Sr", "2g", 0, 0, 0.2998], ["Sm", "1a", 0, 0, 0], ["Cu", "2h", 0.5, 0.5, 0.141], ["Ta", "1d", 0.5, 0.5, 0.5], ["O", "2e", 0, 0.5, 0.5], ["O", "2h", 0.5, 0.5, 0.331], ["O", "4i", 0, 0.5, 0.1291]], "relaxed_in": "r²SCAN", "starting_structure": "a calculated one from the Materials Project"}, "values": {"static_permittivity": null, "electronic_permittivity": 4.59, "ionic_permittivity": null, "refractive_index": 2.14, "principal_refractive_indices": [2.032, 2.194, 2.194], "birefringence": 0.162, "reflectance_below_the_gap": 0.132, "electronic_polarisability_Å3_per_formula_unit": 23.0, "static_permittivity_tensor": null, "electronic_permittivity_tensor": [[4.82, 0, 0], [0, 4.82, 0], [0, 0, 4.13]], "born_charges_e": [{"site": "Sr", "mean": 2.65, "tensor": [[2.56, 0, 0], [0, 2.56, 0], [0, 0, 2.83]]}, {"site": "Sm", "mean": 3.87, "tensor": [[4.04, 0, 0], [0, 4.04, 0], [0, 0, 3.52]]}, {"site": "Cu", "mean": 2.04, "tensor": [[2.42, 0, 0], [0, 2.42, 0], [0, 0, 1.29]]}, {"site": "Ta", "mean": 7.61, "tensor": [[7.91, 0, 0], [0, 7.91, 0], [0, 0, 7.0]]}, {"site": "O1", "mean": -3.07, "tensor": [[-5.97, 0, 0], [0, -1.69, 0], [0, 0, -1.55]]}, {"site": "O2", "mean": -2.79, "tensor": [[-1.99, 0, 0], [0, -1.99, 0], [0, 0, -4.4]]}, {"site": "O3", "mean": -2.29, "tensor": [[-3.02, 0, 0], [0, -2.12, 0], [0, 0, -1.72]]}], "infrared_active_frequencies_cm-1": [41, 60, 94, 126, 131, 145, 171, 190, 270, 324, 402, 555, 604, 672], "permittivity_that_each_adds": null, "other_optical_frequencies_cm-1": [67, 141, 151, 156, 192, 218, 271, 323, 363, 423, 553, 727], "highest_polar_longitudinal_frequency_cm-1": 786}, "ground_state": {"method": "r²SCAN", "program": "our DFT code", "energy_above_hull_meV_per_atom": 20, "magnetic_order_without_4f_moments": "antiferromagnetic"}, "notes_on_the_results": {"notes": ["The static permittivity is too unsure to count as a result. It rests on a polar vibration so soft, at 41 cm⁻¹, that a small error in the forces would change it by more than a fifth. As calculated, the static permittivity would be 151 in the plane of a and b and 30.4 along c, with a mean of 111. The polar vibrations' mean frequency, weighted by what each adds and taken over inverse squares, is only roughly 47 cm⁻¹.", "The lowest optical vibration's kinetic energy is 55% O, 32% Sr and 12% Ta, and the highest one's 99% O.", "Where the gap without exact exchange is narrow or closed, as it is here, HSE06's electronic permittivity can be far off.", "Whether it has a gap depends on its magnetic state, since it is a metal in at least one other that was tried.", "The structure's symmetry forbids piezoelectricity.", "For comparison, the crystal was relaxed again and calculated wholly in PBEsol, with a U of 7 eV on Cu. Its volume there is 0.4% smaller. Its gap on the k-mesh is then 1.03 eV. That gives a mean electronic permittivity of 6.22 and no firm static one, with the lowest vibration at 43i cm⁻¹. That relaxation, and any run in PBEsol with phonons or Berry phases, count in this record's times, but not in its values.", "The remaining notes are on the crystal's structure and ground state.", "The crystal lies 20 meV per atom above another structure of this formula, one from the Materials Project in space group I4/mcm.", "Without a U, the gap in r²SCAN of a compound with moments on an open d shell can be several times too narrow."]}, "run_times": {"this_property": ["Our DFT code, r²SCAN finite-difference Γ-point phonons with their ground state, 2 runs (28 atoms, spin-polarised): 25 min (64 k-points) and 56 min (294 k-points) on 16 vCPUs (AMD EPYC).", "Our DFT code, r²SCAN single point with Berry-phase polarisation, 19 runs (28 atoms, 196 k-points, spin-polarised): 27 s to 2.2 min each on 16 vCPUs (AMD EPYC), summing to 20 min.", "Our DFT code, HSE06 single point (28 atoms, 32 k-points, spin-polarised): 9.0 min on 16 vCPUs (AMD EPYC).", "Our DFT code, HSE06 DFPT permittivity and Born charges with their ground state (28 atoms, 32 k-points, spin-polarised): 20 min on 32 vCPUs (AMD EPYC).", "Our DFT code, PBEsol+U single point, 3 runs (28 atoms, spin-polarised): from 40 s (32 k-points) to 81 s (100 k-points) on 4 vCPUs (AMD EPYC), summing to 2.8 min.", "Our DFT code, PBEsol+U single point (28 atoms, 128 k-points, spin-polarised): 39 s on 16 vCPUs (AMD EPYC).", "Our DFT code, PBEsol+U search for the lowest filling of the orbitals (28 atoms, 8 k-points, spin-polarised, light settings): 29 s on 4 vCPUs (AMD EPYC).", "Our DFT code, PBEsol+U relaxation, 2 runs (28 atoms, spin-polarised): 36 s (64 k-points, 2 steps) and 53 s (32 k-points, 7 steps) on 16 vCPUs (AMD EPYC).", "Our DFT code, PBEsol+U single point with band energies, 5 runs (28 atoms, 100 k-points, spin-polarised): from 29 s (bands at 12 k-points) to 32 s (bands at 15 k-points) on 16 vCPUs (AMD EPYC), summing to 2.5 min.", "Our DFT code, PBEsol+U single point with band energies (28 atoms, 100 k-points, bands at 3 k-points, spin-polarised): 2.3 min on 4 vCPUs (AMD EPYC).", "Our DFT code, PBEsol+U DFPT Γ-point phonons, permittivity and Born charges with their ground state (28 atoms, 64 k-points, 240-point k-mesh for the field's response in a reduced basis, spin-polarised): 32 min on 32 vCPUs (AMD EPYC).", "Together these used 58 vCPU-hours."]}}